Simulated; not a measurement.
{"material": "amorphous Lu₀.₇Ga₀.₃O₁.₀₉N₀.₂₇ on Si", "family": "amorphous insulators on silicon, germanium and other cubic channels", "design": {"channel": "Si", "host": "Lu", "guest": "Ga", "share": 0.3, "nitrogen": 0.2}, "what": "one periodic stack of amorphous Lu₀.₇Ga₀.₃O₁.₀₉N₀.₂₇ and Si(001), with two interfaces", "formula": "Ga15Lu35N16O67Si88", "method": "A stack is periodic, with two abrupt interfaces on Si(001), and has no native oxide, interlayer, hydrogen or fixed charge. The insulator has just enough extra anions to take the electrons of the faces' cut bonds. The insulator was melted and quenched between the faces by the learned potential PET-MAD, with every mass set to 25 u, under restraints that keep the channel whole, its back bonds free of anions, the anions apart and the film unpolarised. Then r²SCAN relaxed it for up to about eight steps at one k-point, with the channel's inner planes held, and lined up the two sides by the potentials at their atoms. The insulator's edges are medians over 6 cells of the glass alone, which PET-MAD quenched and r²SCAN relaxed. They are from PBE0 with 1/ε∞ of exact exchange, in one snapshot of PET-MAD's zero-point and 300 K vibrations. The channel's edges are HSE06's at r²SCAN's lattice, with the valence edge raised as spin–orbit coupling raises r²SCAN's. The code is our DFT code, but for the channel's lattice and spin–orbit shift and the glass's ε∞, which are VASP's.", "check_against_measurements": {"summary": "This method failed its check, against internal photoemission from one group on 12 channels and photoemission from seven groups on silicon. Between channels, a change in the insulator's conduction edge over the channel's valence edge was 0.68 eV off (root mean square), where 0.5 was allowed and predicting no change gives 0.70. A change of insulator was 0.69 eV off for electrons, against 0.64, and 0.87 for holes, against 0.92. Without silica, both were about twice as far off as predicting no change. Against internal photoemission, the conduction edges of insulators other than silica lay 0.5 eV too low on silicon, on average, and 0.5 eV too high on germanium. Barriers for holes were 0.7 eV too high on average, and Al₂O₃'s and HfO₂'s on silicon 0.9 to 2.3 eV too high. Nine of the alloy channels weren't compared, SiGe among them. The channel's gap, which the barrier for electrons subtracts, is unchecked, as are the density, the permittivity and the bonds.", "properties": {}}, "caveats": ["The potential feels no long-range field, and it sets where the ions near the interface end up, and so the interface's dipole. Melting eight pairs again in r²SCAN moved their mean barriers by up to 0.7 eV, and the standard errors leave that out.", "A stack has a gap if r²SCAN gives it over 0.3 eV at its one k-point. The others are averaged in, and the mean is unsound if they are the majority.", "By our own rule, a cell is partly crystallised if its cations' strongest Bragg peak is over half a perfect crystal's. Glassy ones have 0.15 to 0.4 of it, and some lie between.", "The hybrid's gaps of these glasses can miss those of real films by about 2 eV either way. Silica's is 9.9 eV against a measured 8.9 (Afanas'ev and Stesmans, 2000)."], "against_photoemission": "This very pair wasn't compared. In the check's Lu₂O₃ on Si, the insulator's conduction edge over the channel's valence edge is 0.32 eV below one group's measured value, and the barrier for holes is 0.57 eV above what follows from that group's gap of the insulator. Nitrogen moves the valence edge, and this design may miss by another amount.", "this_stack": {"electron_barrier_ev": 1.016, "hole_barrier_ev": 2.057, "r2scan_gap_at_one_k_point_ev": 0.026}, "mean_of_all_stacks": {"electron_barrier_ev": 1.0, "hole_barrier_ev": 2.075, "percent_with_a_gap": 60.0}, "partly_crystallised": false, "strongest_bragg_peak_of_the_cations": 0.203, "mean_atom_of_the_channel_faces": {"bonds_to_insulator_anions": 1.938, "bonds_to_insulator_cations": 0.125, "bonds_along_the_face": 0.0, "share_with_under_four_bonds": 0.0}, "largest_force_left_ev_angstrom": 0.608, "quench_ps": 13.8, "structure_from_learned_potential": {"lattice_angstrom": [[10.88, 0.0, 0.0], [0.0, 10.88, 0.0], [0.0, 0.0, 30.973]], "sites_fractional": [["Si", 0.0081, 0.0327, 0.4409], ["Si", 0.2237, 0.2327, 0.4405], ["Si", 0.0272, 0.5112, 0.4363], ["Si", 0.2278, 0.723, 0.4394], ["Si", 0.5123, 0.0344, 0.4408], ["Si", 0.7248, 0.2357, 0.4371], ["Si", 0.5104, 0.5241, 0.4399], ["Si", 0.7322, 0.7332, 0.4446], ["Si", 0.129, 0.3724, 0.3921], ["Si", 0.3734, 0.1341, 0.3944], ["Si", 0.1165, 0.8763, 0.399], ["Si", 0.3732, 0.6285, 0.3942], ["Si", 0.6164, 0.379, 0.396], ["Si", 0.874, 0.1338, 0.3933], ["Si", 0.6224, 0.8791, 0.4003], ["Si", 0.8778, 0.6284, 0.3979], ["Si", 0.9999, 0.253, 0.3495], ["Si", 0.2488, 0.9979, 0.3534], ["Si", 0.9986, 0.7521, 0.3523], ["Si", 0.2534, 0.4995, 0.3505], ["Si", 0.4987, 0.2531, 0.3504], ["Si", 0.7496, 0.9984, 0.3529], ["Si", 0.5024, 0.7548, 0.3525], ["Si", 0.7511, 0.5016, 0.3533], ["Si", 0.125, 0.125, 0.3074], ["Si", 0.375, 0.375, 0.3074], ["Si", 0.125, 0.625, 0.3074], ["Si", 0.375, 0.875, 0.3074], ["Si", 0.625, 0.125, 0.3074], ["Si", 0.875, 0.375, 0.3074], ["Si", 0.625, 0.625, 0.3074], ["Si", 0.875, 0.875, 0.3074], ["Si", 0.0, 0.0, 0.2634], ["Si", 0.25, 0.25, 0.2634], ["Si", 0.0, 0.5, 0.2634], ["Si", 0.25, 0.75, 0.2634], ["Si", 0.5, 0.0, 0.2634], ["Si", 0.75, 0.25, 0.2634], ["Si", 0.5, 0.5, 0.2634], ["Si", 0.75, 0.75, 0.2634], ["Si", 0.125, 0.375, 0.2195], ["Si", 0.375, 0.125, 0.2195], ["Si", 0.125, 0.875, 0.2195], ["Si", 0.375, 0.625, 0.2195], ["Si", 0.625, 0.375, 0.2195], ["Si", 0.875, 0.125, 0.2195], ["Si", 0.625, 0.875, 0.2195], ["Si", 0.875, 0.625, 0.2195], ["Si", 0.0, 0.25, 0.1756], ["Si", 0.25, 0.0, 0.1756], ["Si", 0.0, 0.75, 0.1756], ["Si", 0.25, 0.5, 0.1756], ["Si", 0.5, 0.25, 0.1756], ["Si", 0.75, 0.0, 0.1756], ["Si", 0.5, 0.75, 0.1756], ["Si", 0.75, 0.5, 0.1756], ["Si", 0.125, 0.125, 0.1317], ["Si", 0.375, 0.375, 0.1317], ["Si", 0.125, 0.625, 0.1317], ["Si", 0.375, 0.875, 0.1317], ["Si", 0.625, 0.125, 0.1317], ["Si", 0.875, 0.375, 0.1317], ["Si", 0.625, 0.625, 0.1317], ["Si", 0.875, 0.875, 0.1317], ["Si", 0.9985, 0.9999, 0.0865], ["Si", 0.2507, 0.251, 0.0863], ["Si", 0.0121, 0.4909, 0.0885], ["Si", 0.2485, 0.7465, 0.087], ["Si", 0.5076, 0.9933, 0.0896], ["Si", 0.7556, 0.2471, 0.0865], ["Si", 0.4985, 0.5013, 0.0861], ["Si", 0.7499, 0.7513, 0.0868], ["Si", 0.1407, 0.3821, 0.038], ["Si", 0.3765, 0.1127, 0.0486], ["Si", 0.1048, 0.8551, 0.0445], ["Si", 0.3793, 0.6314, 0.0406], ["Si", 0.6192, 0.3665, 0.0442], ["Si", 0.8929, 0.1356, 0.0393], ["Si", 0.6368, 0.8861, 0.0408], ["Si", 0.8794, 0.6147, 0.0503], ["Si", 0.0011, 0.2877, 0.9881], ["Si", 0.2524, 0.9717, 0.0102], ["Si", 0.9931, 0.7042, 0.9944], ["Si", 0.2409, 0.5344, 0.9908], ["Si", 0.5141, 0.2149, 0.0026], ["Si", 0.7469, 0.0361, 0.9951], ["Si", 0.4854, 0.7848, 0.9994], ["Si", 0.7736, 0.4739, 0.0083], ["Lu", 0.3068, 0.3027, 0.9158], ["O", 0.8218, 0.9766, 0.5733], ["O", 0.8638, 0.4816, 0.9019], ["O", 0.0647, 0.95, 0.6744], ["Lu", 0.8589, 0.4114, 0.5288], ["O", 0.3273, 0.9199, 0.6509], ["Ga", 0.2892, 0.2589, 0.753], ["N", 0.1542, 0.693, 0.6881], ["N", 0.6201, 0.4782, 0.6505], ["O", 0.5474, 0.7451, 0.9544], ["Ga", 0.7379, 0.5433, 0.612], ["Lu", 0.2447, 0.531, 0.8077], ["Lu", 0.869, 0.795, 0.5579], ["O", 0.4652, 0.5037, 0.4894], ["Lu", 0.6982, 0.6596, 0.7129], ["N", 0.9083, 0.7214, 0.9479], ["O", 0.2908, 0.7859, 0.4832], ["O", 0.4637, 0.2894, 0.8774], ["Lu", 0.7642, 0.414, 0.7724], ["Ga", 0.0788, 0.2191, 0.564], ["O", 0.4499, 0.6603, 0.5628], ["O", 0.0899, 0.1889, 0.6262], ["N", 0.1368, 0.1108, 0.4551], ["O", 0.8838, 0.4527, 0.6121], ["O", 0.4238, 0.257, 0.9659], ["Lu", 0.9977, 0.669, 0.7444], ["Lu", 0.5047, 0.3996, 0.7079], ["O", 0.2849, 0.1052, 0.8882], ["Ga", 0.3114, 0.8507, 0.8056], ["O", 0.5922, 0.5298, 0.7554], ["Lu", 0.4296, 0.0771, 0.6772], ["O", 0.7969, 0.152, 0.6516], ["Ga", 0.0605, 0.6968, 0.5089], ["O", 0.0878, 0.8859, 0.8979], ["O", 0.6449, 0.7798, 0.7595], ["Lu", 0.3349, 0.7833, 0.7028], ["O", 0.5827, 0.7353, 0.8621], ["O", 0.7966, 0.0789, 0.7743], ["O", 0.6786, 0.465, 0.5569], ["O", 0.3613, 0.4105, 0.7625], ["N", 0.1121, 0.4847, 0.7515], ["Lu", 0.8143, 0.1713, 0.8332], ["O", 0.4954, 0.9649, 0.9124], ["O", 0.6721, 0.0563, 0.8571], ["O", 0.4382, 0.0093, 0.4843], ["O", 0.6362, 0.5345, 0.9179], ["O", 0.2803, 0.3018, 0.4822], ["Lu", 0.8024, 0.1095, 0.5216], ["O", 0.3394, 0.4827, 0.6724], ["Ga", 0.0218, 0.7866, 0.6631], ["Ga", 0.1821, 0.5223, 0.6968], ["Ga", 0.7153, 0.0619, 0.6093], ["N", 0.5126, 0.7224, 0.6716], ["O", 0.8111, 0.998, 0.949], ["Ga", 0.4358, 0.0363, 0.7706], ["O", 0.123, 0.194, 0.7612], ["O", 0.2981, 0.741, 0.8969], ["Lu", 0.482, 0.0973, 0.8643], ["N", 0.7091, 0.7073, 0.5924], ["Lu", 0.7109, 0.1565, 0.7156], ["O", 0.6186, 0.293, 0.7507], ["O", 0.8097, 0.864, 0.8473], ["Lu", 0.2518, 0.9874, 0.5019], ["O", 0.5602, 0.0361, 0.7297], ["Lu", 0.4941, 0.3551, 0.8146], ["Ga", 0.7919, 0.5908, 0.9446], ["Lu", 0.0108, 0.0521, 0.93], ["O", 0.8868, 0.3091, 0.7213], ["O", 0.0951, 0.5762, 0.8549], ["Ga", 0.6078, 0.801, 0.6299], ["N", 0.575, 0.9688, 0.6245], ["Lu", 0.1081, 0.6924, 0.9095], ["O", 0.1025, 0.4284, 0.6537], ["Ga", 0.3114, 0.7418, 0.5446], ["Lu", 0.1851, 0.1517, 0.8331], ["Lu", 0.6701, 0.8775, 0.9011], ["Lu", 0.4551, 0.5756, 0.6273], ["Lu", 0.1103, 0.9923, 0.7395], ["O", 0.2034, 0.6119, 0.5506], ["N", 0.1244, 0.6309, 0.9778], ["O", 0.3102, 0.2298, 0.6958], ["O", 0.9887, 0.0935, 0.859], ["Lu", 0.0208, 0.3994, 0.8728], ["N", 0.0485, 0.2589, 0.9369], ["O", 0.0064, 0.85, 0.7694], ["N", 0.1327, 0.6096, 0.4589], ["N", 0.3752, 0.177, 0.7979], ["Lu", 0.6106, 0.6278, 0.528], ["O", 0.9164, 0.9987, 0.4804], ["Ga", 0.0231, 0.3399, 0.7583], ["O", 0.1533, 0.3711, 0.5681], ["O", 0.6295, 0.1285, 0.9859], ["Lu", 0.3054, 0.44, 0.5283], ["O", 0.3624, 0.8779, 0.9881], ["O", 0.1823, 0.9606, 0.8114], ["O", 0.8342, 0.5836, 0.7588], ["O", 0.5504, 0.2338, 0.6657], ["O", 0.7683, 0.2819, 0.4841], ["O", 0.2011, 0.3429, 0.8516], ["O", 0.7517, 0.7579, 0.4966], ["O", 0.0155, 0.761, 0.6046], ["Lu", 0.5186, 0.6787, 0.7992], ["Lu", 0.4632, 0.6266, 0.9023], ["Lu", 0.6835, 0.9275, 0.7989], ["O", 0.9402, 0.3327, 0.8118], ["Lu", 0.0592, 0.5579, 0.598], ["N", 0.6936, 0.3433, 0.8343], ["O", 0.6355, 0.1186, 0.4531], ["O", 0.3054, 0.492, 0.9449], ["O", 0.3086, 0.968, 0.7334], ["O", 0.4299, 0.5315, 0.8397], ["Lu", 0.3065, 0.9258, 0.9182], ["Ga", 0.7118, 0.4353, 0.8809], ["Ga", 0.42, 0.9682, 0.5972], ["O", 0.6252, 0.6221, 0.4522], ["O", 0.9595, 0.4333, 0.4725], ["O", 0.9174, 0.24, 0.5534], ["O", 0.8815, 0.7244, 0.6896], ["O", 0.135, 0.0713, 0.5494], ["N", 0.4674, 0.9239, 0.8153], ["N", 0.3005, 0.8985, 0.5638], ["Lu", 0.5792, 0.3144, 0.6031], ["O", 0.3444, 0.1277, 0.612], ["O", 0.4051, 0.3966, 0.5882], ["Lu", 0.2602, 0.3088, 0.6322], ["O", 0.1844, 0.0208, 0.9665], ["Lu", 0.9938, 0.9003, 0.8367], ["N", 0.3185, 0.7043, 0.7759], ["Lu", 0.9373, 0.296, 0.6517], ["Lu", 0.1692, 0.9987, 0.6146], ["O", 0.9412, 0.5906, 0.5432], ["O", 0.6618, 0.1734, 0.5674], ["O", 0.876, 0.3704, 0.9927]]}, "structure_after_r2scan": {"lattice_angstrom": [[10.88, 0.0, 0.0], [0.0, 10.88, 0.0], [0.0, 0.0, 30.973]], "sites_fractional": [["Si", 0.0041, 0.0304, 0.4417], ["Si", 0.2241, 0.2283, 0.4418], ["Si", 0.0208, 0.5137, 0.4339], ["Si", 0.2191, 0.7398, 0.4375], ["Si", 0.5223, 0.0345, 0.4425], ["Si", 0.7275, 0.2434, 0.4371], ["Si", 0.5024, 0.526, 0.4384], ["Si", 0.7278, 0.731, 0.4437], ["Si", 0.1294, 0.371, 0.3942], ["Si", 0.3761, 0.1318, 0.3965], ["Si", 0.1112, 0.8837, 0.396], ["Si", 0.3667, 0.6358, 0.3945], ["Si", 0.6122, 0.3807, 0.3959], ["Si", 0.8723, 0.1365, 0.3938], ["Si", 0.6251, 0.881, 0.3998], ["Si", 0.8694, 0.6259, 0.3971], ["Si", 0.0011, 0.2524, 0.3503], ["Si", 0.2504, 0.0001, 0.353], ["Si", 0.9966, 0.75, 0.3519], ["Si", 0.2517, 0.5, 0.3512], ["Si", 0.4973, 0.2509, 0.3508], ["Si", 0.7513, 0.0003, 0.3527], ["Si", 0.5024, 0.7554, 0.3526], ["Si", 0.7474, 0.4992, 0.3524], ["Si", 0.125, 0.125, 0.3074], ["Si", 0.375, 0.375, 0.3074], ["Si", 0.125, 0.625, 0.3074], ["Si", 0.375, 0.875, 0.3074], ["Si", 0.625, 0.125, 0.3074], ["Si", 0.875, 0.375, 0.3074], ["Si", 0.625, 0.625, 0.3074], ["Si", 0.875, 0.875, 0.3074], ["Si", 0.0, 0.0, 0.2634], ["Si", 0.25, 0.25, 0.2634], ["Si", 0.0, 0.5, 0.2634], ["Si", 0.25, 0.75, 0.2634], ["Si", 0.5, 0.0, 0.2634], ["Si", 0.75, 0.25, 0.2634], ["Si", 0.5, 0.5, 0.2634], ["Si", 0.75, 0.75, 0.2634], ["Si", 0.125, 0.375, 0.2195], ["Si", 0.375, 0.125, 0.2195], ["Si", 0.125, 0.875, 0.2195], ["Si", 0.375, 0.625, 0.2195], ["Si", 0.625, 0.375, 0.2195], ["Si", 0.875, 0.125, 0.2195], ["Si", 0.625, 0.875, 0.2195], ["Si", 0.875, 0.625, 0.2195], ["Si", 0.0, 0.25, 0.1756], ["Si", 0.25, 0.0, 0.1756], ["Si", 0.0, 0.75, 0.1756], ["Si", 0.25, 0.5, 0.1756], ["Si", 0.5, 0.25, 0.1756], ["Si", 0.75, 0.0, 0.1756], ["Si", 0.5, 0.75, 0.1756], ["Si", 0.75, 0.5, 0.1756], ["Si", 0.125, 0.125, 0.1317], ["Si", 0.375, 0.375, 0.1317], ["Si", 0.125, 0.625, 0.1317], ["Si", 0.375, 0.875, 0.1317], ["Si", 0.625, 0.125, 0.1317], ["Si", 0.875, 0.375, 0.1317], ["Si", 0.625, 0.625, 0.1317], ["Si", 0.875, 0.875, 0.1317], ["Si", 0.9968, 0.0004, 0.0865], ["Si", 0.2503, 0.2511, 0.0867], ["Si", 0.0115, 0.4915, 0.0886], ["Si", 0.248, 0.7453, 0.0873], ["Si", 0.5063, 0.9939, 0.0894], ["Si", 0.7548, 0.2475, 0.0865], ["Si", 0.4986, 0.5009, 0.0864], ["Si", 0.7475, 0.7532, 0.0872], ["Si", 0.1388, 0.3814, 0.0385], ["Si", 0.3725, 0.1123, 0.0489], ["Si", 0.1011, 0.8522, 0.0458], ["Si", 0.3777, 0.6298, 0.0409], ["Si", 0.6175, 0.366, 0.0443], ["Si", 0.89, 0.1352, 0.0387], ["Si", 0.6338, 0.8856, 0.0401], ["Si", 0.8755, 0.6154, 0.0517], ["Si", 0.9992, 0.288, 0.9885], ["Si", 0.2464, 0.9709, 0.0114], ["Si", 0.9891, 0.7034, 0.9958], ["Si", 0.2369, 0.5355, 0.9914], ["Si", 0.5083, 0.2148, 0.0026], ["Si", 0.741, 0.0373, 0.9949], ["Si", 0.4791, 0.786, 0.9996], ["Si", 0.7715, 0.4736, 0.0084], ["Lu", 0.2878, 0.299, 0.9181], ["O", 0.8071, 0.9767, 0.5706], ["O", 0.8527, 0.4895, 0.9009], ["O", 0.0557, 0.9391, 0.677], ["Lu", 0.8566, 0.4116, 0.5339], ["O", 0.3066, 0.9317, 0.6486], ["Ga", 0.2762, 0.2572, 0.7534], ["N", 0.1401, 0.6728, 0.6717], ["N", 0.6037, 0.4722, 0.6483], ["O", 0.537, 0.7483, 0.9535], ["Ga", 0.7235, 0.5405, 0.612], ["Lu", 0.2287, 0.5333, 0.8072], ["Lu", 0.8512, 0.794, 0.5588], ["O", 0.4563, 0.501, 0.4877], ["Lu", 0.6779, 0.659, 0.7132], ["N", 0.9036, 0.7206, 0.9498], ["O", 0.2728, 0.8021, 0.4823], ["O", 0.4427, 0.2886, 0.8781], ["Lu", 0.7485, 0.4164, 0.7737], ["Ga", 0.0742, 0.2197, 0.5652], ["O", 0.437, 0.6534, 0.5605], ["O", 0.0839, 0.1787, 0.6261], ["N", 0.1342, 0.1068, 0.4543], ["O", 0.8778, 0.457, 0.6111], ["O", 0.4133, 0.2553, 0.9668], ["Lu", 0.9778, 0.6664, 0.7437], ["Lu", 0.4917, 0.3946, 0.7092], ["O", 0.2644, 0.1026, 0.8891], ["Ga", 0.2897, 0.8523, 0.8014], ["O", 0.5752, 0.5308, 0.7543], ["Lu", 0.4244, 0.0733, 0.6784], ["O", 0.791, 0.1429, 0.6515], ["Ga", 0.0633, 0.611, 0.5092], ["O", 0.0732, 0.8853, 0.897], ["O", 0.6306, 0.7796, 0.7594], ["Lu", 0.3115, 0.7836, 0.698], ["O", 0.5663, 0.7326, 0.8626], ["O", 0.7903, 0.081, 0.7745], ["O", 0.6771, 0.4681, 0.5545], ["O", 0.3446, 0.4101, 0.7626], ["N", 0.0939, 0.4882, 0.751], ["Lu", 0.7987, 0.1734, 0.8336], ["O", 0.4798, 0.9667, 0.9121], ["O", 0.6519, 0.0597, 0.8544], ["O", 0.455, 0.9999, 0.4866], ["O", 0.6248, 0.5361, 0.9205], ["O", 0.2801, 0.2831, 0.4867], ["Lu", 0.7946, 0.1116, 0.5203], ["O", 0.3257, 0.4762, 0.6714], ["Ga", 0.0037, 0.7843, 0.6613], ["Ga", 0.1695, 0.5149, 0.6972], ["Ga", 0.705, 0.0594, 0.6088], ["N", 0.4926, 0.7231, 0.6707], ["O", 0.8048, 0.0014, 0.9486], ["Ga", 0.4198, 0.0343, 0.7709], ["O", 0.1093, 0.1979, 0.7599], ["O", 0.2848, 0.7381, 0.8987], ["Lu", 0.4629, 0.097, 0.8635], ["N", 0.6969, 0.7073, 0.5926], ["Lu", 0.702, 0.1589, 0.716], ["O", 0.6072, 0.2927, 0.7526], ["O", 0.7914, 0.8667, 0.8463], ["Lu", 0.2638, 0.0057, 0.5027], ["O", 0.5521, 0.035, 0.7324], ["Lu", 0.4777, 0.3572, 0.8165], ["Ga", 0.7844, 0.5943, 0.9453], ["Lu", 0.0032, 0.0543, 0.9298], ["O", 0.8725, 0.3086, 0.7192], ["O", 0.0802, 0.5784, 0.8544], ["Ga", 0.5916, 0.8004, 0.6296], ["N", 0.5638, 0.9683, 0.6248], ["Lu", 0.095, 0.6923, 0.9096], ["O", 0.0891, 0.4137, 0.6558], ["Ga", 0.3062, 0.7465, 0.5417], ["Lu", 0.1689, 0.1542, 0.8338], ["Lu", 0.6502, 0.8766, 0.8997], ["Lu", 0.4408, 0.5725, 0.6273], ["Lu", 0.0948, 0.9953, 0.7407], ["O", 0.1962, 0.6104, 0.5476], ["N", 0.1206, 0.6317, 0.9794], ["O", 0.31, 0.2292, 0.6964], ["O", 0.9725, 0.0962, 0.8591], ["Lu", 0.0067, 0.4018, 0.8719], ["N", 0.0465, 0.2612, 0.9371], ["O", 0.9913, 0.8467, 0.7685], ["N", 0.1169, 0.6292, 0.4535], ["N", 0.3598, 0.1751, 0.7984], ["Lu", 0.601, 0.6245, 0.5267], ["O", 0.9178, 0.9927, 0.4822], ["Ga", 0.0065, 0.3409, 0.757], ["O", 0.1388, 0.3781, 0.5686], ["O", 0.6244, 0.1306, 0.985], ["Lu", 0.3065, 0.4318, 0.5296], ["O", 0.3556, 0.8778, 0.989], ["O", 0.1633, 0.9646, 0.8097], ["O", 0.8168, 0.5877, 0.7592], ["O", 0.5512, 0.2279, 0.6697], ["O", 0.7829, 0.2936, 0.4824], ["O", 0.1868, 0.3449, 0.8519], ["O", 0.7521, 0.7508, 0.4959], ["O", 0.0135, 0.7983, 0.6013], ["Lu", 0.4987, 0.6866, 0.7995], ["Lu", 0.4482, 0.6225, 0.9035], ["Lu", 0.6678, 0.933, 0.7966], ["O", 0.9246, 0.3355, 0.8106], ["Lu", 0.059, 0.559, 0.6069], ["N", 0.6789, 0.3478, 0.8357], ["O", 0.6428, 0.1245, 0.4561], ["O", 0.2998, 0.4911, 0.9455], ["O", 0.295, 0.9669, 0.7324], ["O", 0.4124, 0.5358, 0.8391], ["Lu", 0.2936, 0.923, 0.9189], ["Ga", 0.6988, 0.4402, 0.8822], ["Ga", 0.407, 0.9773, 0.5972], ["O", 0.6144, 0.6265, 0.4518], ["O", 0.9853, 0.459, 0.4825], ["O", 0.9105, 0.2375, 0.5561], ["O", 0.8668, 0.7163, 0.6864], ["O", 0.136, 0.0761, 0.5491], ["N", 0.4481, 0.9169, 0.8143], ["N", 0.292, 0.9004, 0.563], ["Lu", 0.5563, 0.2978, 0.6061], ["O", 0.3688, 0.146, 0.6104], ["O", 0.3922, 0.3951, 0.5886], ["Lu", 0.2516, 0.3015, 0.6336], ["O", 0.1743, 0.0174, 0.9681], ["Lu", 0.9757, 0.9018, 0.8366], ["N", 0.2946, 0.7055, 0.7716], ["Lu", 0.9263, 0.2895, 0.6498], ["Lu", 0.1388, 0.9729, 0.6112], ["O", 0.9409, 0.6088, 0.5478], ["O", 0.658, 0.1772, 0.5673], ["O", 0.8764, 0.375, 0.9917]]}, "definitions": "The barrier for holes is the channel's valence edge less the insulator's, and that for electrons is the insulator's conduction edge less the channel's. By our own rule, the glass's valence edge passes over one filled level for every 20 anions, which in oxides usually puts it 0.2 to 0.7 eV under the highest, and with nitrogen can put it further. Its conduction edge passes over up to as many empty levels that are spread over fewer than ten atoms.", "run_times": ["r²SCAN and HSE06 on the channel's crystal in our DFT code (8 atoms): 26 s on 16 vCPUs (Intel Xeon).", "melt, quench and vibrations of the glass with PET-MAD, 6 runs (111 atoms): 1,173 to 3,582 s each on 4 vCPUs (AMD EPYC, Intel Xeon).", "r²SCAN relaxation of the glass in our DFT code, 6 runs (111 atoms): 244 to 624 s each on 16 vCPUs (AMD EPYC, Intel Xeon).", "levels of the glass in our DFT code, once with HSE06 and twice with dielectric-dependent PBE0, 6 runs (111 atoms): 825 to 2,469 s each on 16 vCPUs (Intel Xeon).", "melt and quench of the insulator on the channel with PET-MAD, 10 runs (221 atoms): 645 to 1,424 s each on 16 vCPUs (AMD EPYC, Intel Xeon).", "r²SCAN relaxation of the stack in our DFT code, 10 runs (221 atoms): 198 to 545 s each on 16 vCPUs (AMD EPYC, Intel Xeon)."]}